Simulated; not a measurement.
{"formula": "Mg3Ti9O20", "space_group": "P1", "property": "effective masses", "method": {"name": "r²SCAN+U without spin–orbit coupling or phonons, as the bare bands' conductivity masses, averaged over each edge's carriers at 300 K", "program": "The DFT code and BoltzTraP2 26.3.1"}, "notes": ["A carrier's mass is the harmonic mean over directions.", "The distance to the next band is the least at one k-point, among the states within 0.1 eV of the edge.", "A density-of-states mass is that of one band with both spins which would hold as many carriers.", "The moments are held in their order, which a real crystal may have lost at 300 K. Another order, even of nearly the same energy, can halve or double a heavy mass.", "Values are capped at 50 mₑ. A heavier mass is only rough, and the interpolation's noise can make it far too light.", "These masses can depend strongly on the U, and with the same U two codes differed by a quarter in one of our tests. Real carriers in such a crystal may hop as small polarons, which are left out.", "Coordinates of k are in the reciprocal axes of the conventional cell.", "The remaining notes are on the crystal's structure and ground state.", "r²SCAN+U can choose the wrong magnetic order, or give one to a crystal that really has none.", "A U can give moments to a compound with one d electron that really has none, as it does the metal SrVO₃, and VO₂, whose ions really pair.", "With a U, an order of the d orbitals can distort a crystal far more than it really does."], "caution": "Some of these results are doubtful; see the notes after them.", "structure": {"cell": {"a": 7.464, "b": 10.467, "c": 10.699, "alpha": 97.25, "beta": 105.42, "gamma": 109.82}, "sites": [["Mg", "1a", 0, 0, 0], ["Mg", "1a", 0.0007, 0.4993, 0.9992], ["Mg", "1a", 0.4435, 0.3324, 0.5002], ["Mg", "1a", 0.4464, 0.8339, 0.5004], ["Mg", "1a", 0.5001, 0.2495, 0.0013], ["Mg", "1a", 0.502, 0.7504, 0.0006], ["Ti", "1a", 0.0738, 0.2095, 0.8181], ["Ti", "1a", 0.0762, 0.7061, 0.8194], ["Ti", "1a", 0.1909, 0.0347, 0.3139], ["Ti", "1a", 0.1907, 0.5324, 0.314], ["Ti", "1a", 0.2556, 0.2972, 0.1835], ["Ti", "1a", 0.2569, 0.8005, 0.1849], ["Ti", "1a", 0.3756, 0.6269, 0.6867], ["Ti", "1a", 0.3783, 0.1263, 0.6864], ["Ti", "1a", 0.5697, 0.4558, 0.8144], ["Ti", "1a", 0.5749, 0.958, 0.8182], ["Ti", "1a", 0.6856, 0.7823, 0.3123], ["Ti", "1a", 0.6867, 0.285, 0.3163], ["Ti", "1a", 0.7551, 0.0503, 0.1828], ["Ti", "1a", 0.7576, 0.5464, 0.1807], ["Ti", "1a", 0.8704, 0.3765, 0.6842], ["Ti", "1a", 0.8737, 0.8768, 0.6881], ["Ti", "1a", 0.9443, 0.0793, 0.5003], ["Ti", "1a", 0.9494, 0.5853, 0.5002], ["O", "1a", 0.0068, 0.8526, 0.862], ["O", "1a", 0.008, 0.3519, 0.8653], ["O", "1a", 0.0335, 0.1341, 0.1865], ["O", "1a", 0.0362, 0.6366, 0.1852], ["O", "1a", 0.0966, 0.0381, 0.684], ["O", "1a", 0.1014, 0.5479, 0.6836], ["O", "1a", 0.1425, 0.9217, 0.1361], ["O", "1a", 0.1444, 0.4226, 0.1375], ["O", "1a", 0.2068, 0.6889, 0.9975], ["O", "1a", 0.2091, 0.1892, 0.0027], ["O", "1a", 0.2311, 0.1392, 0.4998], ["O", "1a", 0.2405, 0.6451, 0.5007], ["O", "1a", 0.2995, 0.409, 0.3633], ["O", "1a", 0.3056, 0.9108, 0.3617], ["O", "1a", 0.3488, 0.7932, 0.8132], ["O", "1a", 0.3496, 0.2922, 0.8162], ["O", "1a", 0.403, 0.1967, 0.3157], ["O", "1a", 0.4124, 0.6981, 0.314], ["O", "1a", 0.4364, 0.4777, 0.638], ["O", "1a", 0.4448, 0.9802, 0.6381], ["O", "1a", 0.5065, 0.6039, 0.8635], ["O", "1a", 0.507, 0.1038, 0.8638], ["O", "1a", 0.5343, 0.8821, 0.1861], ["O", "1a", 0.5365, 0.3869, 0.1892], ["O", "1a", 0.5868, 0.2887, 0.684], ["O", "1a", 0.5991, 0.7918, 0.6875], ["O", "1a", 0.6438, 0.1699, 0.1354], ["O", "1a", 0.6445, 0.6713, 0.1384], ["O", "1a", 0.7074, 0.9381, 0.999], ["O", "1a", 0.7088, 0.4402, 0.002], ["O", "1a", 0.7372, 0.4045, 0.5003], ["O", "1a", 0.7403, 0.892, 0.5004], ["O", "1a", 0.8048, 0.1548, 0.3649], ["O", "1a", 0.8063, 0.6622, 0.3662], ["O", "1a", 0.8465, 0.5417, 0.8122], ["O", "1a", 0.8496, 0.0398, 0.8135], ["O", "1a", 0.9116, 0.9459, 0.3164], ["O", "1a", 0.9189, 0.4567, 0.3168], ["O", "1a", 0.9384, 0.7285, 0.6341], ["O", "1a", 0.9427, 0.2235, 0.636]], "relaxed_in": "r²SCAN+U (U = 1.4 eV on Ti)", "starting_structure": "a calculated one from the Materials Project"}, "values": {"electron_mass_mₑ": 8.2, "electron_masses_by_direction_mₑ": {"at 29° from the normal to the bc plane": 3.8, "normal to the ab plane": 14, "at 22° from b": 30}, "electron_density_of_states_mass_mₑ": 4.9, "effective_density_of_conduction_states_at_300_K_per_cm3": 2.7e+20, "conduction_bottom_at": "zone-boundary point k = (0.5, 0, 0)", "distance_to_the_next_conduction_band_of_its_spin_eV": 0.04, "distance_to_the_conduction_bottom_of_the_other_spin_eV": 0.04, "hole_mass_mₑ": 35, "hole_masses_by_direction_mₑ": {"at 10° from c": 16, "at 15° from the normal to the bc plane": 47, "at 13° from b": "over 50"}, "hole_density_of_states_mass_mₑ": 7.8, "effective_density_of_valence_states_at_300_K_per_cm3": 5.4e+20, "valence_top_at": "zone-boundary point k = (0.5, 0, 0)", "distance_to_the_next_valence_band_of_its_spin_eV": 0.04, "distance_to_the_valence_top_of_the_other_spin_eV": 0.32}, "ground_state": {"method": "r²SCAN+U", "program": "dft", "energy_above_hull_meV_per_atom": 0, "magnetic_order": "ferrimagnetic", "kind_of_order_is_decided_in_this_method": false}, "notes_on_the_results": {"notes": ["Holes, whose edge lies at the zone-boundary point k = (0.5, 0, 0): 16.5 mₑ at 10° from c, 47.2 at 15° from the normal to the bc plane and 190 at 13° from b, with a harmonic mean of 34.5. Their density-of-states mass, that of one band with both spins which would hold as many carriers as all their valleys do, is 7.77 mₑ. At the edge's own wavevector, the next band of its spin lies 0.26 eV lower. Among the states within 0.1 eV of the edge, that vertical distance falls to about 0.04 eV. The other spin's edge lies about 0.32 eV lower.", "The gap of these bands, 0.30 eV, is well under HSE06's, 0.83, but HSE06 can overstate the gaps of such compounds, so either may be the nearer.", "The real crystal may be a metal, without these band edges.", "The remaining notes are on the crystal's structure and ground state.", "The crystal's relaxation began in space group Cm with 32 atoms in the primitive cell, and didn't keep that symmetry.", "Against the structure on which the magnetic orders were first compared, the lowest one's relaxation shifts atoms by up to 0.10 Å."], "on_the_method": {"known_error": "We have no test on magnets or on bands as narrow as its electrons' and holes', whose masses depend strongly on the functional and the U, and whose real carriers often hop as small polarons."}}, "run_times": {"this_property": ["r²SCAN+U single point with band energies, 5 runs (64 atoms, 160 k-points, spin-polarised): from 6.1 min (bands at 7 k-points) to 17 min (bands at 288 k-points) on 16 vCPUs (AMD EPYC), summing to 64 min.", "BoltzTraP2, band interpolation and Boltzmann transport (64 atoms, 16 bands, 317 irreducible k-points): 5 s on 4 vCPUs (AMD EPYC).", "Together these used 17 vCPU-hours."]}}